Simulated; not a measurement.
{"material": "Si₀.₄₀₆₂₅Ge₀.₅₉₃₇₅/Si₀.₉₆₈₇₅Sn₀.₀₃₁₂₅ on Si₀.₇₅Ge₀.₂₅(001)", "family": "junctions of silicon, germanium and tin", "design": {"substrate": "Si0.75Ge0.25", "face": "001", "first": "Si0.40625Ge0.59375", "second": "Si0.96875Sn0.03125"}, "junction": "Si₀.₄₀₆₂₅Ge₀.₅₉₃₇₅/Si₀.₉₆₈₇₅Sn₀.₀₃₁₂₅ on Si₀.₇₅Ge₀.₂₅(001)", "substrate": "Si0.75Ge0.25", "face": "001", "method": "VASP. Each layer is strained to the substrate's lattice and relaxed in r²SCAN+rVV10. Its band edges are HSE06's, plus the shift that spin–orbit coupling gives the valence edge in r²SCAN. A superlattice of the two, relaxed in r²SCAN, lines them up. An alloy's conduction edge is the centre of its lowest unfolded valley. Its valence edge comes from the centre of its cell's three top levels, split again by the standard three-band formula, with its parents' calculated splitting under this strain and the cell's own strength of spin–orbit coupling.", "check_against_measurements": {"summary": "Against 19 measured junctions on (001), the barrier for holes missed by 0.10 eV on average, which passed narrowly. Most were measured by only one laboratory each, 17 have pure silicon as one side, and only three differ in tin, by up to 10%. The four barriers for electrons all join silicon to alloys with at most 35% germanium, so those in germanium-rich or tin alloys are unchecked, as are junctions of germanium with its tin alloys, the (110) face and the gaps.", "properties": {"barrier for holes": {"bar": "met", "least_change_taken_as_resolved": "0.2 eV"}, "barrier for electrons": {"bar": "missed, with only four measured junctions against the six needed, though those were 0.05 eV off on average", "least_change_taken_as_resolved": "0.2 eV"}}}, "limits": "The atoms are at rest and the interfaces abrupt. Each layer is taken as coherent and uniform, whether or not it could be grown so. This method's gaps are mostly too small, by up to about 0.3 eV in cubic III–V compounds, 0.5 in cubic II–VI ones and 0.9 in ZnO, so it can close a narrow gap that is really open. Against the centre of the top levels in cells of 256 atoms, in r²SCAN without spin–orbit coupling, an alloy's valence edge was mostly within 0.04 eV, but up to 0.12 too low in alloys of very unlike anions, whose highest, partly localised level lay up to 0.18 above it. The small cell also mixes the valleys, so the conduction edge can lie 0.3 eV above the cell's lowest level, and is then uncertain by about 0.1.", "definition": "A barrier is the step in energy that a carrier meets in passing from the first layer into the second, as the mean of the superlattice's two interfaces. For electrons it is the second layer's conduction edge less the first's, and for holes the first layer's valence edge less the second's.", "barriers_eV": {"HSE06": {"electrons": -0.299, "holes": 0.397}, "HSE06 with spin–orbit coupling": {"electrons": -0.299, "holes": 0.447}}, "alignment_as_calculated": "of type II, with electrons in the second layer and holes in the first, whose edges lie 0.53 eV apart", "first_layer": {"material": "Si0.40625Ge0.59375", "cell": "one special quasirandom structure of 32 atoms", "unstrained_a_by_Vegards_law_A": 5.561, "mean_strain_in_plane_percent": -1.35, "strain_along_growth_axis_percent": 0.76, "mean_tensile_stress_in_plane_GPa": -2.0, "mean_bond_lengths_A": {"Ge–Ge": 2.426, "Si–Ge": 2.383, "Si–Si": 2.352}, "band_gap_eV": {"HSE06": 0.901, "HSE06 with spin–orbit coupling": 0.834}, "HSE06_valleys_above_conduction_edge_eV": {"Δ": [0.0, 0.0, 0.17], "X": [0.14, 0.12, 0.26], "L": [0.42, 0.43, 0.44, 0.44], "Γ": [1.42]}, "splitting_of_top_two_valence_bands_from_its_parents_under_this_strain_eV": 0.084, "small_cells_own_highest_level_above_the_valence_edge_eV": 0.002, "structure_before_relaxing": {"cell_A": [[7.758, 0.0, 0.0], [0.0, 7.758, 0.0], [0.0, 0.0, 11.265]], "symbols": ["Si", "Si", "Ge", "Ge", "Ge", "Si", "Si", "Ge", "Ge", "Ge", "Ge", "Ge", "Ge", "Si", "Ge", "Ge", "Si", "Ge", "Si", "Ge", "Ge", "Si", "Ge", "Si", "Si", "Ge", "Ge", "Si", "Ge", "Ge", "Si", "Si"], "positions_A": [[0.0, 0.0, 0.704], [1.94, 0.0, 2.112], [1.94, 1.94, 3.52], [0.0, 1.94, 4.928], [0.0, 0.0, 6.336], [1.94, 0.0, 7.745], [1.94, 1.94, 9.153], [0.0, 1.94, 10.561], [0.0, 3.879, 0.704], [1.94, 3.879, 2.112], [1.94, 5.819, 3.52], [0.0, 5.819, 4.928], [0.0, 3.879, 6.336], [1.94, 3.879, 7.745], [1.94, 5.819, 9.153], [0.0, 5.819, 10.561], [3.879, 0.0, 0.704], [5.819, 0.0, 2.112], [5.819, 1.94, 3.52], [3.879, 1.94, 4.928], [3.879, 0.0, 6.336], [5.819, 0.0, 7.745], [5.819, 1.94, 9.153], [3.879, 1.94, 10.561], [3.879, 3.879, 0.704], [5.819, 3.879, 2.112], [5.819, 5.819, 3.52], [3.879, 5.819, 4.928], [3.879, 3.879, 6.336], [5.819, 3.879, 7.745], [5.819, 5.819, 9.153], [3.879, 5.819, 10.561]]}, "structure_after_relaxing": {"cell_A": [[7.758, 0.0, 0.0], [0.0, 7.758, 0.0], [0.0, 0.0, 11.207]], "symbols": ["Si", "Si", "Ge", "Ge", "Ge", "Si", "Si", "Ge", "Ge", "Ge", "Ge", "Ge", "Ge", "Si", "Ge", "Ge", "Si", "Ge", "Si", "Ge", "Ge", "Si", "Ge", "Si", "Si", "Ge", "Ge", "Si", "Ge", "Ge", "Si", "Si"], "positions_A": [[0.024, -0.0, 0.714], [1.951, -0.008, 2.047], [1.946, 1.906, 3.462], [-0.023, 1.931, 4.888], [-0.003, 0.004, 6.367], [1.956, 0.024, 7.731], [1.975, 1.935, 9.096], [0.035, 1.906, 10.494], [-0.005, 3.88, 0.689], [1.977, 3.888, 2.069], [1.974, 5.855, 3.486], [0.012, 5.826, 4.911], [0.027, 3.873, 6.337], [1.953, 3.854, 7.735], [1.97, 5.822, 9.1], [-0.022, 5.854, 10.499], [3.856, 0.003, 0.669], [5.809, 0.025, 2.069], [5.81, 1.934, 3.49], [3.901, 1.927, 4.892], [3.881, -0.022, 6.331], [5.802, -0.027, 7.737], [5.785, 1.907, 9.123], [3.848, 1.933, 10.517], [3.883, 3.877, 0.643], [5.78, 3.853, 2.091], [5.786, 5.823, 3.514], [3.868, 5.831, 4.915], [3.852, 3.9, 6.302], [5.807, 3.908, 7.743], [5.789, 5.852, 9.128], [3.898, 5.827, 10.521]]}}, "second_layer": {"material": "Si0.96875Sn0.03125", "cell": "one special quasirandom structure of 32 atoms", "unstrained_a_by_Vegards_law_A": 5.466, "mean_strain_in_plane_percent": 0.37, "strain_along_growth_axis_percent": -0.32, "mean_tensile_stress_in_plane_GPa": 0.7, "mean_bond_lengths_A": {"Si–Si": 2.361, "Si–Sn": 2.521}, "band_gap_eV": {"HSE06": 0.998, "HSE06 with spin–orbit coupling": 0.982}, "HSE06_valleys_above_conduction_edge_eV": {"Δ": [0.08, 0.08, 0.0], "X": [0.19, 0.19, 0.11], "L": [1.03, 1.03, 1.03, 1.03], "Γ": [2.11]}, "splitting_of_top_two_valence_bands_from_its_parents_under_this_strain_eV": 0.035, "small_cells_own_highest_level_above_the_valence_edge_eV": -0.019, "structure_before_relaxing": {"cell_A": [[7.758, 0.0, 0.0], [0.0, 7.758, 0.0], [0.0, 0.0, 10.895]], "symbols": ["Si", "Si", "Si", "Si", "Si", "Si", "Si", "Si", "Si", "Si", "Si", "Si", "Si", "Si", "Si", "Si", "Si", "Si", "Si", "Si", "Si", "Si", "Si", "Si", "Si", "Si", "Si", "Si", "Si", "Sn", "Si", "Si"], "positions_A": [[0.0, 0.0, 0.681], [1.94, 0.0, 2.043], [1.94, 1.94, 3.405], [0.0, 1.94, 4.766], [0.0, 0.0, 6.128], [1.94, 0.0, 7.49], [1.94, 1.94, 8.852], [0.0, 1.94, 10.214], [0.0, 3.879, 0.681], [1.94, 3.879, 2.043], [1.94, 5.819, 3.405], [0.0, 5.819, 4.766], [0.0, 3.879, 6.128], [1.94, 3.879, 7.49], [1.94, 5.819, 8.852], [0.0, 5.819, 10.214], [3.879, 0.0, 0.681], [5.819, 0.0, 2.043], [5.819, 1.94, 3.405], [3.879, 1.94, 4.766], [3.879, 0.0, 6.128], [5.819, 0.0, 7.49], [5.819, 1.94, 8.852], [3.879, 1.94, 10.214], [3.879, 3.879, 0.681], [5.819, 3.879, 2.043], [5.819, 5.819, 3.405], [3.879, 5.819, 4.766], [3.879, 3.879, 6.128], [5.819, 3.879, 7.49], [5.819, 5.819, 8.852], [3.879, 5.819, 10.214]]}, "structure_after_relaxing": {"cell_A": [[7.758, 0.0, 0.0], [0.0, 7.758, 0.0], [0.0, 0.0, 10.897]], "symbols": ["Si", "Si", "Si", "Si", "Si", "Si", "Si", "Si", "Si", "Si", "Si", "Si", "Si", "Si", "Si", "Si", "Si", "Si", "Si", "Si", "Si", "Si", "Si", "Si", "Si", "Si", "Si", "Si", "Si", "Sn", "Si", "Si"], "positions_A": [[0.019, -0.0, 0.709], [1.94, -0.0, 2.043], [1.94, 1.92, 3.378], [0.019, 1.921, 4.74], [0.003, 0.0, 6.133], [1.94, 0.0, 7.492], [1.94, 1.937, 8.851], [0.019, 1.921, 10.244], [-0.0, 3.879, 0.682], [1.94, 3.879, 2.041], [1.94, 5.838, 3.378], [0.019, 5.838, 4.74], [0.115, 3.879, 6.03], [1.94, 3.879, 7.486], [1.94, 5.821, 8.851], [0.019, 5.838, 10.244], [3.86, -0.0, 0.709], [5.819, 0.0, 2.045], [5.819, 1.94, 3.405], [3.86, 1.921, 4.74], [3.877, 0.0, 6.133], [5.819, 0.0, 7.498], [5.819, 1.825, 8.953], [3.86, 1.921, 10.244], [3.88, 3.879, 0.682], [5.819, 3.879, 2.043], [5.819, 5.818, 3.405], [3.86, 5.838, 4.74], [3.765, 3.879, 6.03], [5.819, 3.879, 7.492], [5.819, 5.933, 8.953], [3.86, 5.838, 10.244]]}}, "superlattice_before_relaxing": {"cell_A": [[7.758, 0.0, 0.0], [0.0, 7.758, 0.0], [0.0, 0.0, 33.156]], "symbols": ["Si", "Si", "Ge", "Ge", "Ge", "Si", "Si", "Ge", "Ge", "Ge", "Ge", "Ge", "Ge", "Si", "Ge", "Ge", "Si", "Ge", "Si", "Ge", "Ge", "Si", "Ge", "Si", "Si", "Ge", "Ge", "Si", "Ge", "Ge", "Si", "Si", "Si", "Si", "Ge", "Ge", "Ge", "Ge", "Ge", "Ge", "Si", "Ge", "Si", "Ge", "Si", "Ge", "Ge", "Si", "Si", "Si", "Si", "Si", "Si", "Si", "Si", "Si", "Si", "Si", "Si", "Si", "Si", "Si", "Si", "Si", "Si", "Si", "Si", "Si", "Si", "Si", "Si", "Si", "Si", "Si", "Si", "Si", "Si", "Sn", "Si", "Si", "Si", "Si", "Si", "Si", "Si", "Si", "Si", "Si", "Si", "Si", "Si", "Si", "Si", "Si", "Si", "Si"], "positions_A": [[0.024, 7.758, 0.714], [1.951, 7.751, 2.047], [1.946, 1.906, 3.462], [7.735, 1.931, 4.888], [7.755, 0.004, 6.367], [1.956, 0.024, 7.731], [1.975, 1.935, 9.096], [0.035, 1.906, 10.494], [7.754, 3.88, 0.689], [1.977, 3.888, 2.069], [1.974, 5.855, 3.486], [0.012, 5.826, 4.911], [0.027, 3.873, 6.337], [1.953, 3.854, 7.735], [1.97, 5.822, 9.1], [7.737, 5.854, 10.499], [3.856, 0.003, 0.669], [5.809, 0.025, 2.069], [5.81, 1.934, 3.49], [3.901, 1.927, 4.892], [3.881, 7.736, 6.331], [5.802, 7.732, 7.737], [5.785, 1.907, 9.123], [3.848, 1.933, 10.517], [3.883, 3.877, 0.643], [5.78, 3.853, 2.091], [5.786, 5.823, 3.514], [3.868, 5.831, 4.915], [3.852, 3.9, 6.302], [5.807, 3.908, 7.743], [5.789, 5.852, 9.128], [3.898, 5.827, 10.521], [0.024, 7.758, 11.921], [1.951, 7.751, 13.254], [1.946, 1.906, 14.669], [7.735, 1.931, 16.094], [7.754, 3.88, 11.896], [1.977, 3.888, 13.276], [1.974, 5.855, 14.693], [0.012, 5.826, 16.118], [3.856, 0.003, 11.876], [5.809, 0.025, 13.276], [5.81, 1.934, 14.697], [3.901, 1.927, 16.099], [3.883, 3.877, 11.85], [5.78, 3.853, 13.298], [5.786, 5.823, 14.721], [3.868, 5.831, 16.121], [0.019, 0.0, 17.519], [1.94, 0.0, 18.854], [1.94, 1.92, 20.188], [0.019, 1.921, 21.55], [0.003, 0.0, 22.943], [1.94, 0.0, 24.302], [1.94, 1.937, 25.661], [0.019, 1.921, 27.054], [7.758, 3.879, 17.492], [1.94, 3.879, 18.851], [1.94, 5.838, 20.188], [0.019, 5.838, 21.55], [0.115, 3.879, 22.841], [1.94, 3.879, 24.296], [1.94, 5.821, 25.661], [0.019, 5.838, 27.054], [3.86, 0.0, 17.519], [5.819, 0.0, 18.856], [5.819, 1.94, 20.215], [3.86, 1.921, 21.55], [3.877, 0.0, 22.943], [5.819, 0.0, 24.308], [5.819, 1.825, 25.764], [3.86, 1.921, 27.054], [3.88, 3.879, 17.492], [5.819, 3.879, 18.854], [5.819, 5.818, 20.215], [3.86, 5.838, 21.55], [3.765, 3.879, 22.841], [5.819, 3.879, 24.302], [5.819, 5.933, 25.764], [3.86, 5.838, 27.054], [0.019, 0.0, 28.416], [1.94, 0.0, 29.751], [1.94, 1.92, 31.085], [0.019, 1.921, 32.447], [7.758, 3.879, 28.39], [1.94, 3.879, 29.749], [1.94, 5.838, 31.085], [0.019, 5.838, 32.447], [3.86, 0.0, 28.416], [5.819, 0.0, 29.753], [5.819, 1.94, 31.112], [3.86, 1.921, 32.447], [3.88, 3.879, 28.39], [5.819, 3.879, 29.751], [5.819, 5.818, 31.112], [3.86, 5.838, 32.447]]}, "superlattice_after_relaxing": {"cell_A": [[7.758, 0.0, 0.0], [0.0, 7.758, 0.0], [0.0, 0.0, 33.156]], "symbols": ["Si", "Si", "Ge", "Ge", "Ge", "Si", "Si", "Ge", "Ge", "Ge", "Ge", "Ge", "Ge", "Si", "Ge", "Ge", "Si", "Ge", "Si", "Ge", "Ge", "Si", "Ge", "Si", "Si", "Ge", "Ge", "Si", "Ge", "Ge", "Si", "Si", "Si", "Si", "Ge", "Ge", "Ge", "Ge", "Ge", "Ge", "Si", "Ge", "Si", "Ge", "Si", "Ge", "Ge", "Si", "Si", "Si", "Si", "Si", "Si", "Si", "Si", "Si", "Si", "Si", "Si", "Si", "Si", "Si", "Si", "Si", "Si", "Si", "Si", "Si", "Si", "Si", "Si", "Si", "Si", "Si", "Si", "Si", "Si", "Sn", "Si", "Si", "Si", "Si", "Si", "Si", "Si", "Si", "Si", "Si", "Si", "Si", "Si", "Si", "Si", "Si", "Si", "Si"], "positions_A": [[0.016, 7.755, 0.658], [1.942, 7.756, 2.012], [1.94, 1.9, 3.445], [7.735, 1.928, 4.88], [7.756, 0.004, 6.364], [1.957, 0.025, 7.727], [1.976, 1.934, 9.093], [0.038, 1.904, 10.497], [7.748, 3.881, 0.65], [1.969, 3.882, 2.049], [1.969, 5.858, 3.459], [0.017, 5.828, 4.905], [0.029, 3.872, 6.332], [1.955, 3.853, 7.731], [1.971, 5.823, 9.097], [7.738, 5.856, 10.501], [3.864, 0.003, 0.655], [5.817, 0.018, 2.051], [5.817, 1.931, 3.472], [3.902, 1.924, 4.872], [3.881, 7.736, 6.321], [5.801, 7.73, 7.733], [5.784, 1.905, 9.124], [3.845, 1.931, 10.518], [3.89, 3.875, 0.646], [5.789, 3.858, 2.084], [5.791, 5.824, 3.509], [3.863, 5.833, 4.898], [3.851, 3.9, 6.288], [5.806, 3.909, 7.738], [5.788, 5.854, 9.128], [3.898, 5.829, 10.522], [0.029, 7.758, 11.931], [1.954, 7.748, 13.274], [1.951, 1.913, 14.682], [7.731, 1.942, 16.105], [7.756, 3.881, 11.899], [1.981, 3.891, 13.282], [1.978, 5.848, 14.719], [-0.005, 5.817, 16.13], [3.852, 0.003, 11.882], [5.806, 0.029, 13.28], [5.806, 1.939, 14.702], [3.905, 1.935, 16.127], [3.881, 3.877, 11.847], [5.776, 3.85, 13.295], [5.781, 5.819, 14.715], [3.884, 5.825, 16.15], [-0.018, 0.005, 17.506], [1.939, 0.002, 18.808], [1.943, 1.909, 20.178], [0.023, 1.918, 21.547], [0.003, 0.002, 22.947], [1.939, 0.001, 24.307], [1.939, 1.938, 25.664], [0.024, 1.918, 27.062], [7.757, 3.875, 17.52], [1.942, 3.878, 18.861], [1.937, 5.851, 20.176], [0.025, 5.841, 21.554], [0.118, 3.878, 22.84], [1.938, 3.879, 24.298], [1.938, 5.821, 25.663], [0.023, 5.841, 27.061], [3.897, -0.02, 17.505], [5.819, -0.003, 18.877], [5.815, 1.942, 20.225], [3.856, 1.917, 21.554], [3.875, -0.0, 22.949], [5.819, 0.0, 24.313], [5.819, 1.823, 25.771], [3.855, 1.919, 27.058], [3.88, 3.9, 17.507], [5.816, 3.883, 18.869], [5.821, 5.818, 20.232], [3.854, 5.842, 21.551], [3.76, 3.88, 22.841], [5.819, 3.879, 24.304], [5.819, 5.936, 25.771], [3.856, 5.839, 27.058], [0.033, -0.001, 28.432], [1.944, -0.002, 29.797], [1.942, 1.948, 31.113], [-0.002, 1.916, 32.445], [7.759, 3.88, 28.39], [1.939, 3.88, 29.747], [1.944, 5.81, 31.119], [-0.008, 5.842, 32.442], [3.846, -0.0, 28.423], [5.814, 0.0, 29.735], [5.817, 1.931, 31.096], [3.882, 1.94, 32.458], [3.879, 3.879, 28.39], [5.819, 3.879, 29.747], [5.814, 5.827, 31.093], [3.887, 5.817, 32.466]]}, "run_times": ["r²SCAN+rVV10 relaxation of a strained layer in VASP, 2 runs (32 atoms): 845 to 1,539 s each on 16 vCPUs (AMD EPYC, Intel Xeon).", "r²SCAN and HSE06 levels of a strained layer in VASP, 2 runs (32 atoms): 364 to 1,822 s each on 16 vCPUs (AMD EPYC, Intel Xeon).", "r²SCAN levels of a strained layer, without and with spin–orbit coupling, in VASP, 2 runs (32 atoms): 215 to 753 s each on 16 vCPUs (AMD EPYC, Intel Xeon).", "r²SCAN relaxation of the superlattice in VASP (96 atoms): 514 s on 60 vCPUs (AMD EPYC)."]}